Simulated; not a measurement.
{"step": "CH2CO* → CH2* + CO*", "face": "δ-Ni₂Si(100)", "about": "Part of a network of reactions for the thermal atomic layer deposition of Ni2Si on itself. The slab was cut from the crystal at rev-vdW-DF2's lattice (a = 5.016, b = 3.715, c = 7.040 Å), and is 6.9 Å thick, with its lowest 44% of atoms held and Ni outermost. In rev-vdW-DF2 it had the lowest surface energy, by only 1 to 3%, of 57 endings of 9 low-index faces that aren't polar, each in its smallest cell, at chemical potentials midway between those of the film's equilibria with its two neighbouring solids. In rev-vdW-DF2's tests of this slab with Cl, CO and an adatom, a finer k-mesh than the energies' moved an energy of adsorption by up to 0.007 eV (0.5%), a wider cell (where the site was the same) by 0.009 eV (0.7%), and more held layers by 0.07 eV (5.0%), where the percentages are of those energies' mean size. The film is taken to be this form of the crystal, though it may grow in another, or be amorphous.", "method": "Plane-wave PAW DFT in our DFT code. rev-vdW-DF2 made the structures and vibrations, from starts that learned potentials proposed, and r²SCAN+rVV10, optB88-vdW and RPBE are single points on those structures. optB88-vdW is close kin to rev-vdW-DF2, so their agreement shows little, and RPBE has no dispersion, so it binds large fragments too weakly. A star marks what is adsorbed. Each fragment is alone in its cell on a clean face, where a film that grows is crowded and rough. Energies are electronic, with no zero-point energy unless they say so. The slab is Ni48Si24, with its lowest 32 atoms held, in a cell of 1.05 nm² by 22.5 Å, with a dipole correction. Its k-mesh is 2×2 shifted for structures and 3×3 for energies, which are extrapolated from a Gaussian smearing of 0.2 eV. Each energy had a search for lower electronic states. rev-vdW-DF2's also tested for a magnet, and the other methods have spin only where it found one. Wavenumbers are with the slab held still, so by the reduced mass the stretch of a bond to one of its atoms is too low, by up to about half where that atom is much the lighter. Reactants and products are each at their lowest found, and apart, from runs that aren't among those timed here. Free molecules and solids were relaxed in rev-vdW-DF2 too, in cells and meshes of their own, and each method has one cutoff for them and the slab. Atoms count as bonded within 1.22 times the sum of their covalent radii plus 0.1 Å, and hollows of different stacking aren't told apart.", "search": "The learned potential PET-MAD began 18 scans and 40 guesses with the bonds half made, and refined the lowest, which it also tried at 24 other places. Another learned potential climbed from 32 copies of the lowest tops. DFT tried 3 of the lowest paths, and a lower one may exist. Moves between sites and conformers are taken to be faster than the step. One calculator jumped between all these structures, which is the likely cause of any warning on its trajectory's energy.", "known_errors": ["Against 15 barriers of small molecules on Ru, Rh, Ir and NiAl, derived from measurements (three are those of functionals that match molecular beams, one of them RPBE), the mean absolute error was 0.41 eV (46% of the mean size) in rev-vdW-DF2, 0.50 (55%) in r²SCAN+rVV10, 0.35 (39%) in optB88-vdW and 0.16 (18%) in RPBE. On average rev-vdW-DF2 put the 7 from the gas 0.56 eV (77%) too low, the 5 splittings on the surface 0.29 eV (31%) too low and the 3 recombinations 0.28 eV (22%) too high. In rev-vdW-DF2, 29 differences between them of over 0.2 eV (0.87 on average) were 58% off, and 86% had the right sign. So rev-vdW-DF2 missed our pass mark (0.2 eV and 25%, with differences under 50% off and 85% right in sign). RPBE met it. Trends between faces are barely tested. No measured case had a halogen, a precursor or a large ligand, or was on Mo or a silicide.", "A random 162 steps were searched again on PET-MAD alone, about three times as hard and from another seed. In rev-vdW-DF2 its top was over 0.1 eV lower (about 14% of a typical barrier) in 24, and that much higher in 11. Only 10 of the lower ones were converged saddles that lead to the products, and those were at most 0.5 eV lower.", "As a test of the program alone, VASP made r²SCAN+rVV10 single points on the same structures for 1099 steps of smaller fragments without spin. Its barriers differed from our DFT code's by a mean 0.004 eV (0.6% of their mean size), and by at most 0.03."], "outcome": "The top is a saddle that was converged on DFT's forces, with a negative curvature along its mode. DFT relaxations from its two sides gave the structures before and after it. Those could stop at 0.05 eV/Å, so either may be a shelf and no true minimum.", "top_above_the_reactants_eV": {"rev-vdW-DF2": 0.16, "r²SCAN+rVV10": 0.17, "optB88-vdW": 0.15, "RPBE": 0.06, "range": "0.11 eV, 81% of their mean size (0.02 eV without RPBE)"}, "top_above_the_free_molecule_eV": {"rev-vdW-DF2": -1.24, "r²SCAN+rVV10": -1.48, "optB88-vdW": -1.19, "RPBE": -0.61, "range": "0.87 eV, 77% of their mean size (0.29 eV without RPBE)", "signs": "agree"}, "reaction_energy_eV": {"rev-vdW-DF2": -0.52, "r²SCAN+rVV10": -0.57, "optB88-vdW": -0.58, "RPBE": -0.68, "range": "0.16 eV, 27% of their mean size (0.06 eV without RPBE)", "signs": "agree"}, "rates": {"about": "By transition-state theory, at kT/h over the highest in free energy of the top and the two sides, with no tunnelling, diffusion or count of equivalent paths. Where two fragments meet, a constant is per site, and is to be multiplied by both coverages. The adsorbate's atoms vibrate harmonically on a rigid slab, with imaginary modes and those under 50 cm⁻¹ raised to that, which understates the entropy of what is loosely bound.", "°C": [200, 300, 400], "forward": {"rev-vdW-DF2_zero_point_change_to_the_top_eV": -0.02, "rev-vdW-DF2_prefactor_over_the_top_at_300_°C_per_s": "9.7e+12", "log10_rate_constant_per_s": {"rev-vdW-DF2": [11.4, 11.7, 11.9], "r²SCAN+rVV10": [11.4, 11.7, 11.9], "optB88-vdW": [11.6, 11.9, 12.0], "RPBE": [12.5, 12.6, 12.7], "range": [1.1, 0.9, 0.8], "range_without_RPBE": [0.2, 0.2, 0.1]}}, "backward": {"rev-vdW-DF2_zero_point_change_to_the_top_eV": 0.02, "rev-vdW-DF2_prefactor_over_the_top_at_300_°C_per_s": "1.8e+12", "log10_rate_constant_per_s": {"rev-vdW-DF2": [4.8, 6.1, 7.0], "r²SCAN+rVV10": [4.3, 5.7, 6.6], "optB88-vdW": [4.3, 5.7, 6.6], "RPBE": [4.2, 5.6, 6.6], "range": [0.6, 0.5, 0.4], "range_without_RPBE": [0.5, 0.4, 0.4]}}, "from_the_gas": {"about": "Of an ideal gas that is trapped at every collision, and then either leaves or takes this step, on 15 sites a nm².", "collisions_per_site_and_s_at_10_Pa": [12000.0, 11000.0, 10000.0], "log10_chance_per_collision": {"rev-vdW-DF2": [0.0, 0.0, 0.0], "r²SCAN+rVV10": [0.0, 0.0, 0.0], "optB88-vdW": [0.0, 0.0, 0.0], "RPBE": [0.0, -0.1, -0.3], "range": [0.0, 0.1, 0.3], "range_without_RPBE": [0.0, 0.0, 0.0]}}}, "in_rev-vdW-DF2": {"apart": {"CH2CO*": "C to 1 Ni (×2); O to 1 Ni", "CH2*": "C to 1 Ni and 1 Si", "CO*": "C to 1 Ni"}, "along_the_path": {"before": {"eV_against_the_top_on_the_structures_mesh": -0.01, "parting_C1–C4_Å": 1.6, "bonded": "C to 1 Ni and 1 Si; C to 1 Ni"}, "top": {"eV_against_the_top_on_the_structures_mesh": 0.0, "parting_C1–C4_Å": 1.72, "bonded": "C to 1 Ni and 1 Si; C to 1 Ni"}, "after": {"eV_against_the_top_on_the_structures_mesh": -0.47, "parting_C1–C4_Å": 2.78, "bonded": "C to 1 Ni and 1 Si; C to 1 Ni"}}, "at_the_top": {"bonds_to_the_slab_Å": {"C1–Si(s)": [1.96], "C1–Ni(s)": [2.12], "C4–Ni(s)": [1.76]}, "own_bonds_Å": {"C1–H2": 1.1, "C1–H3": 1.1, "C1–C4": 1.72, "C4–O5": 1.18}, "bader_charge_e": -0.69, "bader_charges_e": {"C1": -0.68, "H2": 0.07, "H3": 0.07, "C4": 0.92, "O5": -1.07}, "work_function_eV": {"clean": 4.95, "with_it": 5.04}, "d_band_centre_of_the_bonded_atoms_when_clean_eV": -1.33, "largest_move_of_a_slab_atom_Å": 0.12, "wavenumbers_cm-1": "229i 44 143 167 357 407 450 610 700 973 983 1321 1874 2963 3051", "structure_Å": "C1 0.00 0.00 1.28; H2 -0.92 0.35 1.75; H3 0.40 -0.91 1.75; C4 1.12 1.18 1.85; O5 1.36 1.43 2.98; Si(s) -0.39 -0.41 -0.59; Ni(s) 1.20 1.27 0.09"}}, "notes": ["No barrier was sought between the gas and its adsorbed state."], "run_times": ["a search for a fragment's poses with the learned potential PET-MAD (77 atoms): 519 s on 16 vCPUs (Intel Xeon).", "a search for a step's saddles with the learned potential PET-MAD (77 atoms): 1,360 s on 16 vCPUs (Intel Xeon).", "rev-vdW-DF2 search for a saddle and its ends in our DFT code, with the learned potential PET-MAD choosing the steps, 2 runs (77 atoms): 455 to 501 s each on 16 vCPUs (AMD EPYC, Intel Xeon).", "rev-vdW-DF2 relaxation of a slab in our DFT code (72 atoms): 23 s on 16 vCPUs (AMD EPYC).", "rev-vdW-DF2 single point on a slab in our DFT code, with a search for lower electronic states, 3 runs (72 to 77 atoms): 21 to 511 s each on 16 vCPUs (AMD EPYC, Intel Xeon).", "r²SCAN+rVV10 single point on a slab in our DFT code, with a search for lower electronic states, 2 runs (72 to 77 atoms): 89 to 125 s each on 16 vCPUs (AMD EPYC).", "optB88-vdW single point on a slab in our DFT code, with a search for lower electronic states, 2 runs (72 to 77 atoms): 32 to 58 s each on 16 vCPUs (AMD EPYC).", "RPBE single point on a slab in our DFT code, with a search for lower electronic states, 2 runs (72 to 77 atoms): 26 to 44 s each on 16 vCPUs (AMD EPYC).", "searches for saddles and their ends with a learned potential, and not DFT (77 atoms): 34 s on one shared H100.", "rev-vdW-DF2 force constants of an adsorbate by finite differences in our DFT code (77 atoms): 455 s on 16 vCPUs (AMD EPYC)."]}